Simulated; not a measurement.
{"formula": "LaCo6Zn6", "space_group": "Immm", "property": "relaxed structure and formation energy", "method": {"name": "r²SCAN", "program": "dft", "known_error": "On magnetic metals in our tests, it missed measured formation enthalpies by 0.08 eV per atom and volumes by 2% on average. Its competing phases and elements may have used any of our builds. Put on one zero, their energies agreed within 0.13 meV per atom in nine of ten, but about one magnetic run in fifty ended in another state."}, "notes": ["A learned potential took the relaxation's first steps, and DFT finished it. No distortion of lower symmetry was looked for, except any that an order of spins or orbitals brings, so the crystal may be unstable against one.", "The hull is built from a list of measured and predicted phases of these elements, in the same method. Most of those were relaxed by a learned potential and then loosely by DFT, which in a few left the potential's cell as it was.", "In our tests the cohesive energies of 22 transition metals missed by 0.4 eV per atom on average, and a compound carries its elements' errors in proportion.", "The states at the Fermi level are averaged over about 0.1 eV.", "A label such as Co1 counts that element's sites, in the structure's order.", "The formation energy is relative to double hcp La, ferromagnetic fcc Co (lower in r²SCAN than its usual form) and hcp Zn.", "Our list of phases has no other structure of this formula, so none was compared.", "r²SCAN puts the magnetic metals Cr, Fe and Co too low in energy beside many of their compounds, so one that has been made can seem unstable, most of all where that element is among its competing phases. In our tests, the formation energies of CoSb, Co₂P, Zr₂Co, HfCo₂, FeGe, FeSi and Cr₃Si lay about 0.1 to 0.2 eV per atom above measured ones, but those of Pt's alloys with Cr or Fe (CrPt₃, FePt, FePt₃ and Fe₃Pt) lay about as far below.", "r²SCAN can give a metal moments that are too large, or that the real one lacks, and can choose the wrong order."], "values": {"formation_energy_eV_per_atom": -0.112, "energy_above_hull_meV_per_atom": 66, "cohesive_energy_eV_per_atom": 3.28, "band_gap_eV": 0.0, "states_at_fermi_level_per_eV_per_atom": 0.36, "unenhanced_sommerfeld_coefficient_mJ_per_K2_per_mol_of_atoms": 0.85, "density_g_per_cm3": 8.08, "volume_Å3_per_atom": 13.98, "magnetic_order": "ferromagnetic", "kind_of_order_is_decided_in_this_method": true, "net_moment_μB_per_formula_unit": 8.45, "dimensions_of_bonding": 3, "is_polar": false, "nearest_neighbours_Å": {"Co–Co": 2.44, "Co–Zn": 2.5, "Zn–Zn": 2.51, "La–Zn": 2.97}, "neighbours": {"La": "8 Zn (2 at 2.97, 2 at 3.03 and 4 at 3.07 Å) and 12 Co (4 at 3.22 and 8 at 3.29 Å)", "Co1": "4 Co at 2.47 Å, 6 Zn (2 at 2.57, 2 at 2.59 and 2 at 2.81 Å) and 2 La at 3.22 Å [distorted icosahedron]", "Co2": "4 Co (2 at 2.44 and 2 at 2.47 Å), 6 Zn (2 at 2.50, 2 at 2.59 and 2 at 2.64 Å) and 2 La at 3.29 Å [icosahedron]", "Zn1": "6 Co at 2.59 Å, 7 Zn (1 at 2.74, 2 at 2.79 and 4 at 3.07 Å) and 1 La at 2.97 Å", "Zn2": "7 Zn (1 at 2.51, 2 at 2.71 and 4 at 3.07 Å), 6 Co (2 at 2.57 and 4 at 2.64 Å) and 1 La at 3.03 Å", "Zn3": "6 Co (4 at 2.50 and 2 at 2.81 Å), 4 Zn (2 at 2.71 and 2 at 2.79 Å) and 2 La at 3.07 Å [distorted icosahedron]"}, "lowest_mixture_of_other_formulas": [{"formula": "Co", "share_of_atoms": 0.462}, {"formula": "La3Zn22", "space_group": "I4_1/amd", "share_of_atoms": 0.385, "formation_energy_eV_per_atom": -0.314, "structure_is_from": "the Materials Project"}, {"formula": "LaZn4", "space_group": "Cmcm", "share_of_atoms": 0.154, "formation_energy_eV_per_atom": -0.372, "structure_is_from": "the Materials Project"}], "energy_above_that_mixture_meV_per_atom": 66}, "structure": {"cell": {"a": 4.881, "b": 8.675, "c": 8.584}, "sites": [["La", "2a", 0, 0, 0], ["Co", "4h", 0, 0.2579, 0.5], ["Co", "8k", 0.25, 0.25, 0.25], ["Zn", "4g", 0, 0.3421, 0], ["Zn", "4i", 0, 0, 0.3536], ["Zn", "4j", 0.5, 0, 0.2166]], "relaxed_in": "r²SCAN", "before_relaxation": {"source": "a guess, made by putting other elements into a known structure and scaling its cell", "space_group": "Immm", "cell": {"a": 4.988, "b": 8.444, "c": 8.73}, "sites": [["La", "2a", 0, 0, 0], ["Co", "4h", 0, 0.267, 0.5], ["Co", "8k", 0.25, 0.25, 0.25], ["Zn", "4g", 0, 0.3467, 0], ["Zn", "4i", 0, 0, 0.3535], ["Zn", "4j", 0.5, 0, 0.2104]]}}, "run_times": {"relaxation_and_ground_state": ["The learned potential PET-OMat, first guess at the structure, which DFT may not use (13 atoms): 8 s on 4 vCPUs (AMD EPYC).", "r²SCAN single point, 2 runs (13 atoms): 21 s (48 k-points, spin-polarised) and 27 s (256 k-points, light settings) on 4 vCPUs (Intel Xeon).", "r²SCAN single point, 13 runs (spin-polarised): from 13 s (13 atoms, 256 k-points, light settings) to 1.9 min (26 atoms, 250 k-points) on 16 vCPUs (Intel Xeon), summing to 9.1 min.", "r²SCAN relaxation, 3 runs (spin-polarised): from 38 s (13 atoms, 256 k-points, 5 steps) to 59 s (26 atoms, 108 k-points, 4 steps) on 16 vCPUs (Intel Xeon), summing to 2.5 min.", "r²SCAN single point with band energies (13 atoms, 500 k-points, bands at 228 k-points, spin-polarised): 83 s on 16 vCPUs (Intel Xeon).", "Together these used 3.5 vCPU-hours."]}}